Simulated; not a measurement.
{"formula": "Bi2(CO3)3", "space_group": "I2_13", "property": "surface energy and band edges", "of": {"face": "(1 1 0)", "terminations": ["half a plane of CO, with O at 0.21 Å beneath it as cut", "half a plane of CO, with O at 0.21 Å beneath it as cut"]}, "method": {"name": "r²SCAN on a slab, with HSE06 for the band edges that are marked so", "program": "dft", "known_error": "In our tests on ten faces, ionisation energies were on average 0.4 eV off in HSE06 and 0.8 in r²SCAN, and up to 1.1 and 1.7 too low (MgO), and seven faces' affinities 0.3 and 0.4 eV off on average, and up to 0.9 and 1.2; the surface energy is untested."}, "notes": ["The band edges are the crystal's own, and leave out the face's states in the gap, which either side may hold.", "The cut leaves half of one plane on each side, and a face that ends in a whole plane can have very different values.", "The cut breaks 8.0 Bi–O (2.46 to 2.66 Å) and 1.6 C–O (1.29 Å) bonds per nm², for the two new faces together.", "The slab's two sides end in the same planes, but their atoms may lie differently, so its energy and stress are their means, and any pair of numbers has one for each.", "The slab is bare and stoichiometric. A learned potential (PET-OMat) chose its cut and starting positions, from which r²SCAN relaxed it, with its middle held. A reconstruction may have been missed.", "The remaining notes are on the crystal's structure and ground state.", "With spin–orbit coupling a gap in r²SCAN is usually too narrow, so it needn't be nearer the real one than the gap without."], "caution": "Some of these results are doubtful; see the notes after them.", "values": {"mean_surface_energy_J_per_m2": 0.38, "ionisation_energy_eV": [7.11, 7.13], "electron_affinity_eV": [2.73, 2.75], "ionisation_energy_hse06_eV": [7.7, 7.72], "electron_affinity_hse06_eV": [2.53, 2.55], "filled_surface_states_above_valence_top_eV": 0.13, "empty_surface_states_below_conduction_bottom_eV": 0.12, "mean_tensile_surface_stress_averaged_over_directions_N_per_m": -0.1, "outer_atoms_move_out_from_slab_middle_A": [{"C": 0.47, "O": 1.01}, {"C": -0.45, "O": -0.59}]}, "structure": {"cell": {"a": 9.42}, "sites": [["Bi", "8a", 0.0311, 0.0311, 0.0311], ["C", "12b", 0.3332, 0, 0.25], ["O", "12b", 0.4684, 0, 0.25], ["O", "24c", 0.0006, 0.1307, 0.2668]], "relaxed_in": "r²SCAN", "starting_structure": "a guess, made by putting other elements into another crystal's structure, and relaxing or resizing it with learned potentials", "slab": {"atoms": 168, "thickness_A": 20.0, "surface_cell": {"a": 8.16, "b": 15.62, "gamma": 100.0}}}, "ground_state": {"method": "r²SCAN", "program": "dft", "energy_above_hull_meV_per_atom": 0, "magnetic_order": "none"}, "notes_on_the_results": {"notes": ["Relaxing moves O atoms by up to 2.9 Å, so the values are of a face that has rearranged, and may no longer end as it was cut.", "The values leave out spin–orbit coupling, which takes the crystal's gap from 4.38 to 3.50 eV, and can move both band edges.", "The remaining notes are on the crystal's structure and ground state.", "Without spin–orbit coupling, a wide gap in r²SCAN of an oxide of Bi is typically within about 10% of the measured edge of absorption."]}, "run_times": {"this_property": ["The learned potential PET-OMat, first guess at the structure, which DFT may not use (28 atoms): 12 s on 4 vCPUs (AMD EPYC).", "The learned potential PET-OMat, screening and relaxations of candidate slabs, 5 runs: from 3.5 min (at most 128 atoms, 1 face) to 9.3 min (at most 128 atoms, 6 faces) on 16 vCPUs (AMD EPYC), summing to 29 min.", "r²SCAN single point, 19 runs: from 9 s (28 atoms, 42 k-points) to 10 min (168 atoms, 24 k-points, cell with vacuum) on 16 vCPUs (AMD EPYC), summing to 48 min.", "r²SCAN single point (28 atoms, 54 k-points): 36 s on 4 vCPUs (AMD EPYC).", "r²SCAN relaxation in a fixed cell, 4 runs (4 k-points, cell with vacuum): from 75 s (112 atoms, 11 steps) to 7.0 min (168 atoms, 22 steps) on 16 vCPUs (AMD EPYC), summing to 14 min.", "r²SCAN single point with band energies, 2 runs (168 atoms, cell with vacuum): 1.8 min (4 k-points, bands at 6 k-points) and 5.1 min (6 k-points, bands at 17 k-points) on 16 vCPUs (AMD EPYC).", "r²SCAN single point with band energies (28 atoms, 3×3×3 k-mesh, bands at 1 k-point): 12 s on 4 vCPUs (AMD EPYC).", "HSE06 single point with band energies (28 atoms, 3×3×3 k-mesh, bands at 3 k-points): 33 s on 16 vCPUs (AMD EPYC).", "HSE06 single point, 2 runs (112 atoms, cell with vacuum): 64 s (1 k-point) and 2.8 min (2 k-points) on 16 vCPUs (AMD EPYC).", "Together these used 27 vCPU-hours.", "These runs were for 4 cuts of its faces together."]}}